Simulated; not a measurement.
{"series": "The resistivity of foreign atoms on the Al site of Al3Li", "what_changes": "the foreign element", "about": "These values are gathered from the members' own records, and the series may have further members that aren't given here. A pair of members is compared in the methods that have both. The methods disagree on it if two put it in opposite orders, each by more than any stated margin, and it's otherwise too close to tell if one is within that margin. Signs are counted likewise. A percentage is null where the mean size is within the margin. Agreement between methods doesn't show that they're right.", "quantities": [{"quantity": "the added resistivity in the dilute limit, in µΩ·cm per at.%, as a mean over directions", "methods_and_checks": ["The cold residual resistivity of a lone relaxed defect, by plane-wave PAW DFT, with no spin–orbit coupling. This method passed its lab check on elemental metals. The main method differed from the measured residual resistivities of 67 solutes and vacancies, in 12 elemental metals, by 30% on average, where our limit for passing is 35%. The 6 vacancies were off by a factor of 1.6 on average (5 too high), and the 12 solutes in cobalt by a factor of 1.6 on average (11 too low). The worst was a magnetic solute, too low by a factor of 4.9 in r²SCAN, but within a quarter in three other functionals. The main method differed from 6 less certain values, among them Ru's only two, by a factor of 2.3 on average. We found no measurement for Rh, Ir or a compound."], "members": [{"member": "C in a hole 2.3 Å from a vacancy on the Al site", "r²SCAN": 11.8, "PBEsol": 11.1, "RPBE": 11.2, "LAK": 12.2}, {"member": "N begun on the Al site, with a host atom displaced", "note": "A host atom has moved 2.82 Å from its site, so the name says only how the defect began, and the method is less reliable for it. Its r²SCAN energy of formation is about 0.4 eV higher than in the small cell, and so may not have converged. Another form lies within 0.04 eV, and may be the real one.", "r²SCAN": 12.7, "PBEsol": 12.0, "RPBE": 12.0, "LAK": 13.2}, {"member": "O bound to a vacancy on the Al site", "note": "Its r²SCAN energy of formation is about 0.4 eV higher than in the small cell, and so may not have converged.", "r²SCAN": 12.3, "PBEsol": 11.7, "RPBE": 11.6, "LAK": 13.0}, {"member": "Cl", "note": "Its r²SCAN energy of formation is about 0.3 eV higher than in the small cell, and so may not have converged.", "r²SCAN": 12.5, "PBEsol": 11.8, "RPBE": 11.9, "LAK": 13.1}], "agreement": {"margin": 0.1, "all methods": {"on_each_member's_sign": {"agree": 4, "disagree": 0}, "on_each_pair's_order": {"agree": 4, "disagree": 0, "too_close_to_tell": 2}}, "PBEsol against r²SCAN": {"on_each_member's_sign": {"agree": 4, "disagree": 0}, "on_each_pair's_order": {"agree": 5, "disagree": 0, "too_close_to_tell": 1}, "mean_difference": -0.675, "mean_absolute_difference_as_percent_of_the_mean_size": 5.5, "mean_absolute_difference_in_changes_between_members_as_percent_of_their_mean_size": 10.3}, "RPBE against r²SCAN": {"on_each_member's_sign": {"agree": 4, "disagree": 0}, "on_each_pair's_order": {"agree": 5, "disagree": 0, "too_close_to_tell": 1}, "mean_difference": -0.65, "mean_absolute_difference_as_percent_of_the_mean_size": 5.3, "mean_absolute_difference_in_changes_between_members_as_percent_of_their_mean_size": 13.8}, "LAK against r²SCAN": {"on_each_member's_sign": {"agree": 4, "disagree": 0}, "on_each_pair's_order": {"agree": 4, "disagree": 0, "too_close_to_tell": 2}, "mean_difference": 0.55, "mean_absolute_difference_as_percent_of_the_mean_size": 4.5, "mean_absolute_difference_in_changes_between_members_as_percent_of_their_mean_size": 34.5}}}]}